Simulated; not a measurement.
{"formula": "Y3Ag2", "space_group": "I4/mmm", "property": "magnetic ground state among collinear orders", "method": {"name": "r²SCAN", "program": "dft", "known_error": "On metals with no moment on V to Ni or in an f shell in our tests, it told rightly whether a magnet has a net moment or is an antiferromagnet in 4 of 7, gave moments to 7 of 18 that have no magnetic order, and made weak magnets' moments several times too large. Its competing phases and elements may have used any of our builds. Put on one zero, their energies agreed within 0.13 meV per atom in nine of ten, but about one magnetic run in fifty ended in another state."}, "notes": ["The moments are spins alone, and a site's is that within a sphere whose radius is about 0.4 of its atom's shortest bond.", "A label such as Y2 counts that element's sites, in the structure's order.", "r²SCAN can give a metal moments that are too large, or that the real one lacks, and can choose the wrong order."], "caution": "Some of these results are doubtful; see the notes after them.", "values": {"magnetic_order": "antiferromagnetic", "kind_of_order_is_decided_in_this_method": true, "net_moment_μB_per_formula_unit": 0.0, "site_moments_μB": {"Y2": [0.25, -0.25]}, "list_of_orders": [{"order": "the ground state's order (spins opposed in 1/5 of the Y2–Y2 pairs at 7.25 Å)", "energy_meV_per_magnetic_atom": -12.1}, {"order": "parallel spins", "energy_meV_per_magnetic_atom": 0}, {"order": "no moments", "energy_meV_per_magnetic_atom": 38}]}, "structure": {"cell": {"a": 3.625, "c": 19.636}, "sites": [["Y", "2a", 0, 0, 0], ["Y", "4e", 0, 0, 0.1847], ["Ag", "4e", 0, 0, 0.4064]], "relaxed_in": "r²SCAN", "starting_structure": "a calculated one from the Alexandria database"}, "ground_state": {"method": "r²SCAN", "program": "dft", "energy_above_hull_meV_per_atom": 13}, "notes_on_the_results": {"notes": ["By their coarse meshes of k-points, the list's energies can be several meV off.", "Spins are parallel out to 6.28 Å, and opposed in 1/5 of the Y2–Y2 pairs at 7.25 Å and in 1/4 at 8.11 Å. The spins form (001) layers 2.6 to 7.3 Å apart, two up and two down.", "This is the lowest state found from nine collinear starts. The list's distances and energies, per magnetic atom, are from rougher runs with fewer k-points, on the structure relaxed from parallel spins. With the full k-points, and relaxed only where that promised a gain, this state lies 9.4 meV per magnetic atom below parallel spins. Relaxing this order promised next to no gain, so its structure is the one to which the parallel start relaxed. The atoms that count as magnetic here are 2/3 of the Y."]}}